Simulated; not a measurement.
{"material": "P31c Si₃N₄(10-10) on Im-3m Nb(110)", "what": "A dielectric film's permittivity, and the inverse capacitance of its ideal interface, calculated in r²SCAN+rVV10", "check_against_measurements": "The interface capacitance from this method failed its check against measurements, so it is only an ideal, abrupt interface's and shouldn't be taken for a real device's. On six measured capacitors it did worse than guessing, being about 60 m²/F too low for two of amorphous Al₂O₃, for which sapphire stood in, and from 7 too low to 9 too high for the others. The permittivities were far better than guessing, but also missed the bars that were set beforehand: the static one through a few crystals with soft modes, and the electronic one narrowly.", "cell": {"method": "Both lattices are from r²SCAN+rVV10 in VASP, and the electrode is strained to fit the film. This is the pair's smallest fit, whose faces needn't be those that would grow. The learned potential PET-MAD, with D3's dispersion, relaxed 32 placings and chose the endings and how the two lie. r²SCAN+rVV10 in our DFT code then relaxed the stack to 0.01 eV/Å, within any symmetry that it nearly had, and with the electrode's last 3 Å held where that potential left it. The DFT runs have no spin. It wasn't searched for unstable modes, and nothing tests whether the two would react.", "film": {"bulk_lattice_lengths_A": [7.744, 7.744, 5.614], "atoms": 112, "thickness_between_outer_atoms_A": 27.0, "plane_at_the_interface_before_relaxing": "3 N"}, "electrode": {"bulk_lattice_lengths_A": [3.294, 3.294, 3.294], "atoms": 30, "thickness_between_outer_atoms_A": 9.7, "plane_at_the_interface_before_relaxing": "6 Nb", "strain_in_the_plane": "−1.6% and −4.0%"}, "shortest_distance_across": "2.16 Å, from the electrode's Nb to the film's N"}, "definitions": "The permittivity is along the film's normal. For a film of thickness t, 1/C per area is t/(ε ε₀) plus this one interface's inverse capacitance, and a capacitor's other interface adds its own. t counts from where the film would begin if all its atoms had the density of its middle, and each Å by which that plane is moved into the film adds 11.29/ε m²/F. A negative value only means that the film acts thinner than t. The added oxide thickness is the same quantity in Å of SiO₂. The electrode's imperfect screening is included. A small part of that, the Fermi level's rise within its bands, was worked out from its levels outside the program. Here t counts from 1.35 Å above the electrode's highest atom. Our DFT code's own output counts t from the input's dielectric_boundary, midway between the two sides, and lacks that small part, so it prints another value.", "with_relaxed_ions": {"method": "r²SCAN+rVV10, on 5×4 k-points with 0.15 eV of Gaussian smearing. A charged sheet over the film draws in 3×10¹² electrons per cm², and the values come from a straight line through the potential's change in the film. The ions relax in its field, at 0 K, with the film free along its normal and in shear but clamped in its plane. Constant forces cancel those that the first relaxation left.", "program": "Our DFT code (PAW, 500 eV)", "known_error": "The permittivity was a median of 4% from measurements at room temperature, on 39 crystals, but four of the five measured above 30 came out 18 to 110% too high. The inverse capacitance failed its check, and in trials on about 40 stacks a thicker film, a tighter relaxation or an electrode's finer k-mesh moved it by up to 0.8 m²/F, but for one that then fell into another structure.", "errors_from_the_lines_bend_and_any_leak_alone": {"permittivity": 0.007, "inverse_capacitance_m2_per_F": 0.02}, "static_permittivity": 7.84, "inverse_interface_capacitance_m2_per_F": -0.3, "added_oxide_thickness_A": -0.1}, "with_frozen_ions": {"method": "r²SCAN+rVV10, on 5×4 k-points with 0.15 eV of Gaussian smearing. A charged sheet over the film draws in 3×10¹² electrons per cm², and the values come from a straight line through the potential's change in the film. The ions are frozen.", "program": "Our DFT code (PAW, 500 eV)", "known_error": "The permittivity was 5% too high on average, against 36 measured crystals. This inverse capacitance wasn't compared with measurements. A k-mesh twice as fine moved it by up to 0.3 m²/F on ten electrodes. VASP repeated it within 0.5 on five of the six stacks that had a value in both codes.", "errors_from_the_lines_bend_and_any_leak_alone": {"permittivity": 0.003, "inverse_capacitance_m2_per_F": 0.03}, "electronic_permittivity": 4.07, "inverse_interface_capacitance_m2_per_F": -1.3, "added_oxide_thickness_A": -0.4}, "bulk_crystal": {"method": "The dielectric response of the film's bulk crystal in r²SCAN+rVV10, along the film's normal, at 0 K and in a fixed cell", "program": "our DFT code", "known_error": "Against measurements, the electronic value was 5% too high on average (41 crystals). The static one was a median of 5% off (43), but up to 60% too high where a mode is soft, and over three times too high in rutile.", "pressure_at_this_lattice_GPa": 0.0, "static_permittivity": 7.84, "electronic_permittivity": 4.07}, "structure": {"about": "As relaxed above. The first 112 atoms are the film's.", "cell_in_the_plane_A": [[5.614, 0.0], [0.0, 7.744]], "symbols": "N N N Si Si Si Si N N N N N Si Si Si Si N N N N N Si Si Si Si N N N N N N Si Si Si Si N N N N N Si Si Si Si N N N N N Si Si Si Si N N N N N N Si Si Si Si N N N N N Si Si Si Si N N N N N Si Si Si Si N N N N N N Si Si Si Si N N N N N Si Si Si Si N N N N N Si Si Si Si N N N Nb Nb Nb Nb Nb Nb Nb Nb Nb Nb Nb Nb Nb Nb Nb Nb Nb Nb Nb Nb Nb Nb Nb Nb Nb Nb Nb Nb Nb Nb", "positions_A": "2.83 0.09 43.47; 0.94 2.39 44.07; 1.53 5.19 43.90; 0.75 3.89 43.37; 1.90 1.45 43.17; 1.79 6.44 42.86; 4.19 7.44 42.22; 0.17 6.66 41.98; 3.05 6.27 41.67; 5.50 3.86 41.84; 1.57 1.66 41.50; 4.30 1.20 41.32; 5.63 2.30 41.05; 5.62 5.29 40.79; 2.83 1.34 40.38; 2.83 6.10 40.01; 1.48 5.05 39.81; 4.39 5.50 39.53; 2.56 7.71 39.40; 0.20 2.67 39.36; 3.02 2.64 39.27; 1.61 3.57 38.91; 4.46 2.56 38.30; 4.52 5.48 37.80; 2.86 0.20 37.72; 4.38 1.03 37.49; 3.09 6.29 37.22; 1.66 3.87 37.20; 4.49 3.87 37.19; 0.27 6.32 37.18; 1.58 1.02 36.88; 5.66 0.22 36.64; 1.69 5.49 36.62; 1.68 2.55 36.07; 4.49 3.56 35.49; 0.26 2.62 35.08; 3.07 2.67 35.06; 5.34 -0.01 34.96; 1.58 5.56 34.89; 4.38 5.02 34.57; 5.66 6.17 34.31; 5.65 1.34 33.92; 2.85 5.22 33.76; 2.85 2.30 33.37; 1.57 1.16 33.10; 4.38 1.69 32.80; 2.53 3.87 32.72; 0.27 6.53 32.62; 3.07 6.50 32.60; 1.69 7.43 32.19; 4.49 6.43 31.61; 4.49 1.63 31.07; 2.85 4.09 31.04; 4.38 4.90 30.79; 3.07 2.45 30.51; 1.69 7.74 30.49; 4.50 7.74 30.49; 0.26 2.45 30.47; 1.57 4.90 30.18; 5.66 4.09 29.94; 1.69 1.63 29.91; 1.69 6.43 29.36; 4.49 7.43 28.79; 0.26 6.50 28.37; 3.07 6.53 28.35; 5.34 3.87 28.25; 1.57 1.69 28.18; 4.38 1.16 27.87; 5.65 2.30 27.60; 5.65 5.22 27.22; 2.85 1.35 27.05; 2.85 6.17 26.67; 1.57 5.03 26.40; 4.38 5.56 26.09; 2.53 7.74 26.02; 0.26 2.66 25.91; 3.07 2.63 25.89; 1.69 3.56 25.48; 4.49 2.56 24.90; 4.49 5.50 24.36; 2.85 0.22 24.33; 4.38 1.03 24.08; 3.07 6.33 23.80; 1.69 3.87 23.79; 4.50 3.87 23.77; 0.26 6.33 23.77; 1.57 1.03 23.48; 5.66 0.22 23.23; 1.68 5.50 23.21; 1.69 2.56 22.66; 4.50 3.56 22.07; 0.27 2.63 21.66; 3.07 2.66 21.64; 5.35 0.01 21.54; 1.56 5.55 21.49; 4.38 5.04 21.16; 0.05 6.18 20.89; 0.07 1.35 20.50; 2.83 5.24 20.36; 2.84 2.30 19.96; 1.57 1.16 19.64; 4.39 1.72 19.40; 2.52 3.88 19.32; 0.27 6.53 19.19; 3.03 6.51 19.21; 1.67 7.45 18.60; 4.47 6.35 18.26; 4.51 1.60 17.69; 2.79 4.14 17.64; 4.41 4.88 17.35; 3.09 2.45 17.06; 4.32 7.64 17.12; 1.87 3.29 6.00; 0.93 2.00 8.31; 1.87 3.30 10.73; 0.92 1.96 13.13; 1.85 3.18 15.43; 2.80 0.71 6.00; 1.87 7.16 8.31; 2.81 0.71 10.73; 1.87 7.12 13.22; 2.75 0.66 15.69; 3.74 5.87 6.00; 2.80 4.58 8.31; 3.74 5.87 10.75; 2.80 4.56 13.14; 3.74 5.87 15.56; 4.67 3.29 6.00; 3.74 2.00 8.31; 4.68 3.28 10.72; 3.74 1.97 13.17; 4.69 3.24 15.64; 5.61 0.71 6.00; 4.68 7.16 8.31; 5.61 0.70 10.76; 4.67 7.15 13.18; 0.04 0.60 15.58; 0.93 5.87 6.00; 5.61 4.58 8.31; 0.94 5.87 10.75; 0.00 4.57 13.21; 1.03 5.68 15.72"}, "run_times": ["structure search with the learned potential PET-MAD and D3 (142 atoms): 571 s on 16 vCPUs (AMD EPYC).", "r²SCAN+rVV10 relaxation of the stack in our DFT code (142 atoms): 775 s on 16 vCPUs (AMD EPYC).", "r²SCAN+rVV10 gating of the stack with frozen ions in our DFT code (142 atoms): 671 s on 16 vCPUs (AMD EPYC).", "r²SCAN+rVV10 gating of the stack with relaxed ions in our DFT code (142 atoms): 1,889 s on 32 vCPUs (AMD EPYC).", "r²SCAN+rVV10 dielectric response of the bulk crystal in our DFT code (28 atoms): 87 s on 16 vCPUs (AMD EPYC)."]}